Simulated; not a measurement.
{"formula": "Ba3AlO4F", "space_group": "Pnma", "property": "surface energy and band edges", "of": {"face": "(1 0 0)", "termination": "O (out of OF), with F (out of OF) at 0.41 Å, 2 Ba at 1.05 Å, Al at 1.72 Å, 2 O at 2.04 Å, Ba at 2.43 Å, O at 2.69 Å, O at 2.90 Å, Ba at 3.16 Å, 2 O at 3.54 Å, Al at 3.86 Å, 2 Ba at 4.54 Å, OF at 5.20 Å, OF at 5.61 Å and 2 Ba at 6.27 Å beneath it as cut"}, "method": {"name": "r²SCAN on a slab, with HSE06 for the band edges that are marked so", "program": "dft", "known_error": "In our tests on ten faces, ionisation energies were on average 0.4 eV off in HSE06 and 0.8 in r²SCAN, and up to 1.1 and 1.7 too low (MgO), and seven faces' affinities 0.3 and 0.4 eV off on average, and up to 0.9 and 1.2; the surface energy is untested."}, "notes": ["The band edges are the crystal's own, and leave out the face's states in the gap.", "The cut isn't flat, but goes round some atoms.", "The cut breaks 16.9 Ba–O (2.65 to 2.83 Å) and 10.2 Ba–F (2.86 to 3.01 Å) bonds per nm², for the two new faces together.", "The slab is bare and stoichiometric. A learned potential (PET-OMat) chose its cut and starting positions, from which r²SCAN relaxed it, with its middle held. A reconstruction may have been missed.", "The remaining notes are on the crystal's structure and ground state.", "The gap in r²SCAN is typically 20 to 30% too narrow, by our tests."], "caution": "Some of these results are doubtful; see the notes after them.", "structure": {"cell": {"a": 10.441, "b": 8.136, "c": 7.259}, "sites": [["Ba", "4c", 0.035, 0.25, 0.0993], ["Ba", "8d", 0.1673, 0.0249, 0.6001], ["Al", "4c", 0.3976, 0.25, 0.8104], ["O", "4c", 0.2324, 0.25, 0.8704], ["O", "4c", 0.4898, 0.25, 0.0153], ["O", "8d", 0.0717, 0.5655, 0.1936], ["F", "4c", 0.2716, 0.25, 0.3372]], "relaxed_in": "r²SCAN", "starting_structure": "a guess, made by putting other elements into another crystal's structure, and relaxing or resizing it with learned potentials", "slab": {"atoms": 72, "thickness_A": 20.9, "surface_cell": {"a": 7.26, "b": 8.14, "gamma": 90.0}}}, "values": {"surface_energy_J_per_m2": 1.03, "ionisation_energy_eV": 4.7, "electron_affinity_eV": -0.07, "ionisation_energy_hse06_eV": 5.4, "electron_affinity_hse06_eV": -0.36, "gap_at_face_eV": 2.98, "filled_surface_states_above_valence_top_eV": 0.28, "empty_surface_states_below_conduction_bottom_eV": 1.51, "tensile_surface_stress_averaged_over_directions_N_per_m": -0.3, "outer_atoms_move_out_from_slab_middle_A": {"O": -0.24}}, "ground_state": {"method": "r²SCAN", "program": "dft", "energy_above_hull_meV_per_atom": 0, "magnetic_order": "none"}, "notes_on_the_results": {"notes": ["The lowest of the face's empty states lies only 1.44 eV under the vacuum level, and so may reach well outside the face.", "The surface stress isn't converged with thickness: a thinner slab gives -0.6 N/m.", "Another cut of this face gives 1.02 J/m²."]}, "run_times": {"this_property": ["The learned potential PET-OMat, first guess at the structure, which DFT may not use (36 atoms): 7 s on 4 vCPUs (AMD EPYC).", "The learned potential PET-OMat, screening and relaxations of candidate slabs, 3 runs (at most 128 atoms): from 96 s (1 face) to 9.1 min (12 faces) on 16 vCPUs (AMD EPYC), summing to 13 min.", "r²SCAN relaxation in a fixed cell, 8 runs (cell with vacuum): from 18 s (36 atoms, 6 k-points, 6 steps) to 59 s (108 atoms, 4 k-points, 6 steps) on 16 vCPUs (AMD EPYC), summing to 5.0 min.", "r²SCAN single point, 9 runs (cell with vacuum): from 13 s (36 atoms, 9 k-points) to 39 s (108 atoms, 4 k-points) on 16 vCPUs (AMD EPYC), summing to 3.7 min.", "r²SCAN single point, 6 runs (36 atoms): from 24 s (18 k-points) to 53 s (9 k-points, cell with vacuum) on 4 vCPUs (AMD EPYC), summing to 3.2 min.", "r²SCAN single point with band energies, 4 runs (cell with vacuum): from 47 s (72 atoms, 9 k-points, bands at 16 k-points) to 1.7 min (108 atoms, 4 k-points, bands at 12 k-points) on 16 vCPUs (AMD EPYC), summing to 5.0 min.", "r²SCAN single point with band energies, 2 runs (36 atoms, bands at 1 k-point): 19 s (12 k-points) and 23 s (18 k-points) on 4 vCPUs (AMD EPYC).", "HSE06 single point with band energies (36 atoms, 12 k-points, bands at 3 k-points): 33 s on 16 vCPUs (AMD EPYC).", "HSE06 single point, 4 runs (4 k-points, cell with vacuum): from 33 s (36 atoms) to 2.3 min (72 atoms) on 16 vCPUs (AMD EPYC), summing to 4.7 min.", "Together these used 8.7 vCPU-hours.", "These runs were for 4 cuts of its faces together."]}}